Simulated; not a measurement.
{"formula": "LiSr4Tl3", "space_group": "R-3m", "property": "electric field gradients and quadrupole couplings", "method": {"name": "r²SCAN", "program": "dft", "known_error": "In our tests on 74 crystals, none a known magnet or with a U, 83 quadrupole couplings lay typically 10% from the measured ones, but small ones can be far off, and in four salts with nearly degenerate d orbitals Fe's Mössbauer splittings were mostly 1.6 to 3 times too large."}, "notes": ["The gradients are for atoms at rest. Vzz is the tensor's principal value of largest size. A coupling is the size of eQVzz/h, for the isotope's tabulated quadrupole moment Q (Stone, IAEA, INDC(NDS)-0833, 2021). A site's number counts its element's sites in the structure's order.", "Spin–orbit coupling is left out, which can move the gradients at and beside Tl. In our tests it moved some heavy elements' by next to nothing, and Bi's in Bi₂Se₃ by over half.", "We haven't compared a gradient at Tl1 and Tl2 with measurement, so the known error doesn't cover it.", "The gradients are those of the magnetic state, whose order, uneven filling of the orbitals or slight distortion can give a site a gradient or an asymmetry that the structure's symmetry forbids. Where it makes a site's atoms differ, the largest is given. An NQR line leaves out the hyperfine field of that order, which would split it."], "caution": "The crystal's structure or ground state is in some doubt; see the notes after the results.", "values": {"sites": {"Li": {"Vzz_1e21_V_per_m2": -0.01}, "Sr1": {"Vzz_1e21_V_per_m2": 0.68, "asymmetry": 0.0, "isotope": "87Sr", "quadrupole_coupling_size_MHz": 5.01, "highest_NQR_line_MHz": 0.835}, "Sr2": {"Vzz_1e21_V_per_m2": -0.5, "asymmetry": 0.0, "isotope": "87Sr", "quadrupole_coupling_size_MHz": 3.7, "highest_NQR_line_MHz": 0.616}, "Tl1": {"Vzz_1e21_V_per_m2": 1.99, "asymmetry": 0.0}, "Tl2": {"Vzz_1e21_V_per_m2": 3.97, "asymmetry": 0.0}}}, "structure": {"cell": {"a": 5.775, "c": 28.351}, "sites": [["Li", "3a", 0, 0, 0], ["Sr", "6c", 0, 0, 0.1278], ["Sr", "6c", 0, 0, 0.3781], ["Tl", "3b", 0, 0, 0.5], ["Tl", "6c", 0, 0, 0.2548]], "relaxed_in": "r²SCAN", "starting_structure": "a calculated one from the Alexandria database"}, "ground_state": {"method": "r²SCAN", "program": "dft", "energy_above_hull_meV_per_atom": 2, "magnetic_order": "ferrimagnetic"}, "notes_on_the_results": {"notes": ["At Sr1, Sr2, Tl1 and Tl2, a coarser mesh of k-points may change the gradient by up to a quarter, or by 0.04 × 10²¹ V/m² where it is small.", "At Li the asymmetry comes out as 0.00, with Vzz along c (towards a neighbouring Sr), and 7Li's coupling and highest NQR line as 0.014 and 0.007 MHz. Only Vzz is given as a value, and it shows only that the gradient is near zero, since in a metal so small a one may be mostly the k-mesh's noise.", "The remaining notes are on the crystal's structure and ground state.", "DFT often gives a metal weak moments that the real one lacks, so this one's may not be real.", "Spin–orbit coupling takes the ground state's density of states at the Fermi level from 0.49 to 0.60 per eV per atom."]}, "run_times": {"this_property": ["r²SCAN single point with electric field gradients, 2 runs (8 atoms, spin-polarised): 31 s (1,372 k-points) and 54 s (864 k-points) on 16 vCPUs."]}}